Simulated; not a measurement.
{"material": "amorphous SiO₂/largely crystalline HfO₂ with an oxide layer of 75% Lu and 25% Zr", "family": "dipole layers between amorphous silica and largely crystalline hafnia", "design": {"dopant": "Lu", "codopant": "Zr", "share": 25}, "added_cations_1e14_per_cm2": {"Lu": 5.44, "Zr": 1.81}, "method": "Learned potentials made this structure. NEP89 quenched the two films, and PET-MAD relaxed them, and then, with every mass set to 25 u, melted the middle of the stack at 5000 K, held it at 3200 K for 4.5 ps, cooled it to 1400 K in 9 ps and then to 100 K, and relaxed it. r²SCAN at 500 eV (PAW, Γ point, dipole correction) then relaxed it for up to 12 steps, towards 0.12 eV/Å. Atoms tagged 0 stayed where the potentials put them, and those tagged 2 moved as one body. The undoped stacks' and crystalline oxides' values were calculated beforehand in the DFT code, with the same PAW files. A threshold shift is the vacuum step of a blank, which is the same stack with a layer of HfO₂, less this stack's.", "check_against_measurements": "This method missed its check: for six elements, differences between mean shifts were 0.32 V off, where 0.25 was allowed and predicting no change gives 0.44. That supports a large change's direction, and not its size. The other quantities are unchecked. No measured shift was compared for Lu. No measured shift was compared for Zr.", "limits": "There is no silicon channel, gate metal or fixed charge, and the layer was put at the interface by hand. The potentials have no explicit long-range electrostatics. PET-MAD's energies favour large dipoles more than r²SCAN's do, so it probably exaggerates differences between layers. The slab's free faces can set its gap. The melt's height is fixed by an assumed volume for each oxide, which the added thickness mostly repeats.", "note": "This is one small glass. Its step scatters from glass to glass by 0.6 to 1.2 V, depending on the layer, so only the mean of many is a prediction. A state's shares are as the DFT code divides it among the atoms, and another division would give other shares.", "zero_of_the_shifts": "The blank only adds HfO₂ to HfO₂, which should shift nothing, yet its vacuum step lies 0.26 ± 0.05 V from that of the stack with no layer, for an unknown cause. So the zero of these shifts is unsure by about that much, and those from the blank were mostly more negative than the measured ones. This layer's mean shift is negative from the blank and positive from the stack with no layer, so the calculation doesn't show which way it moves a threshold.", "threshold_shift_of_all_cells_V": {"mean": -0.255, "standard_error": 0.071, "cells": 127, "mean_from_the_stack_with_no_layer": 0.009}, "r2SCAN": {"vacuum_step_hafnia_less_silica_eV": -1.382, "slab_gap_eV": 4.283, "highest_filled_state_shares": {"Si": 0.04, "O": 0.93, "Hf": 0.0, "Zr": 0.0, "Lu": 0.03}, "lowest_empty_state_shares": {"Si": 0.01, "O": 0.38, "Hf": 0.16, "Zr": 0.4, "Lu": 0.05}, "threshold_shift_V": -0.45, "largest_force_left_eV_per_angstrom": 0.08, "dopants": {"Lu": {"effective_coordination_number": 4.85, "oxygen_bond_angstrom": 2.171, "share_of_its_oxygens_on_Si": 0.45, "share_of_its_oxygens_on_Hf": 0.45}, "Zr": {"effective_coordination_number": 5.35, "oxygen_bond_angstrom": 2.086, "share_of_its_oxygens_on_Si": 0.67, "share_of_its_oxygens_on_Hf": 0.42}}, "Si_O_Si_bridges": 41, "oxygens_on_one_Si": 14, "O_O_bonds": 0}, "structure_from_the_learned_potentials": {"cell_angstrom": [10.5, 10.5, 29.0], "elements": "Si O O O O Si O Si O O O O O O O O Si O O O O Si Si O Si Si Si Si O O O O O O O O O Si O O O Si Si O O O Si O Si Si Si Si O O Si O O O O O O O Si Si O O Si Si O Si O O Hf O O O Hf O O Hf O Hf Hf Hf O O O Hf Hf Hf O O O O O O O O O O O Hf O Hf Hf O O O Hf Hf O Hf O Hf O O O O O Hf Hf O O O O O Hf O O O O Hf Hf O Hf O O O O O O O Hf Hf Zr Lu O Lu O O O O Lu Zr Lu Lu O O O O Lu O O O O", "tags": "111110011001101000000000011101110111111111001001100110110110101100000001212111111121211212121212122122221121111111212222212221112212211122221222111111111111111111111", "positions_angstrom": [[1.65, 10.199, 11.696], [6.672, 4.392, 11.678], [1.407, 1.054, 12.638], [6.232, 7.72, 14.242], [4.338, 0.645, 10.265], [8.188, 0.898, 6.802], [1.486, 5.811, 5.154], [4.391, 2.276, 10.583], [8.219, 5.343, 13.948], [5.612, 6.841, 7.15], [10.018, 4.666, 8.413], [8.276, 3.39, 9.814], [6.728, 5.813, 16.158], [2.063, 1.444, 7.774], [8.95, 9.001, 10.182], [3.98, 1.221, 5.825], [5.26, 0.381, 6.396], [0.76, 6.857, 7.469], [5.217, 0.581, 7.996], [10.128, 4.132, 5.906], [8.543, 2.496, 7.129], [6.962, 6.324, 7.949], [1.515, 7.2, 6.063], [6.756, 0.891, 5.99], [4.861, 9.972, 9.104], [5.665, 6.342, 14.988], [9.604, 2.567, 10.366], [6.01, 1.678, 15.027], [9.312, 0.175, 5.828], [2.95, 3.006, 10.258], [9.392, 7.001, 12.026], [4.247, 6.83, 15.483], [3.102, 7.544, 6.276], [0.375, 9.193, 11.983], [5.61, 2.981, 9.747], [3.006, 9.617, 12.368], [6.255, 9.384, 9.733], [1.94, 5.35, 13.493], [1.599, 0.016, 10.072], [10.269, 1.658, 9.17], [6.582, 5.428, 9.267], [5.769, 3.823, 12.886], [1.259, 4.335, 5.867], [4.125, 8.691, 8.411], [1.68, 5.438, 9.713], [7.865, 5.227, 7.083], [2.407, 1.551, 6.143], [8.247, 9.272, 12.632], [9.396, 6.341, 13.519], [0.943, 5.465, 8.29], [9.067, 4.085, 7.162], [7.754, 9.156, 9.113], [6.888, 2.351, 16.283], [0.387, 9.993, 7.693], [9.368, 8.631, 11.696], [4.706, 2.759, 12.176], [1.448, 0.438, 5.447], [9.111, 1.753, 11.642], [6.633, 2.883, 13.962], [7.754, 7.709, 8.382], [0.364, 3.506, 10.904], [8.077, 10.421, 8.148], [6.811, 4.04, 10.094], [1.846, 4.137, 10.695], [0.643, 8.482, 5.51], [5.111, 9.277, 6.071], [0.287, 9.986, 6.07], [4.492, 8.036, 6.954], [2.027, 2.975, 5.41], [0.948, 0.635, 8.694], [1.867, 4.512, 7.37], [2.368, 4.834, 12.04], [8.288, 9.505, 22.308], [0.978, 1.649, 15.538], [4.407, 9.498, 23.794], [4.438, 1.776, 15.11], [10.026, 0.762, 19.746], [6.476, 0.225, 14.546], [8.836, 0.99, 18.111], [2.178, 5.844, 18.282], [8.587, 7.612, 18.275], [4.599, 7.75, 19.682], [0.453, 0.743, 23.405], [9.996, 0.299, 16.508], [7.173, 0.756, 22.025], [0.548, 6.1, 19.47], [0.485, 9.153, 16.861], [5.705, 0.751, 23.418], [7.162, 6.035, 18.362], [3.045, 5.989, 22.314], [3.326, 9.504, 20.159], [1.598, 9.491, 23.832], [6.037, 7.776, 18.08], [4.408, 5.992, 23.796], [3.102, 7.652, 18.218], [1.6, 5.988, 23.833], [0.591, 2.537, 20.061], [6.853, 6.004, 23.846], [1.603, 2.49, 23.832], [8.541, 2.616, 20.057], [4.458, 4.248, 21.83], [0.456, 7.742, 23.409], [4.454, 0.746, 21.833], [0.455, 4.241, 23.408], [2.139, 2.456, 18.67], [9.458, 3.2, 15.01], [4.41, 2.5, 23.787], [8.536, 5.823, 20.093], [7.188, 2.423, 18.442], [9.865, 7.741, 19.761], [0.85, 0.923, 18.136], [4.765, 0.644, 19.737], [5.813, 6.046, 19.896], [9.868, 4.218, 19.544], [9.7, 0.755, 21.821], [3.333, 2.524, 20.25], [9.705, 7.75, 21.825], [4.458, 7.741, 21.836], [9.658, 9.505, 23.779], [5.704, 4.251, 23.42], [8.291, 6.004, 22.314], [8.608, 4.284, 17.712], [7.176, 7.753, 22.028], [6.853, 2.502, 23.84], [6.85, 9.502, 23.838], [2.317, 6.916, 13.662], [4.74, 4.242, 19.747], [5.823, 9.396, 19.97], [1.927, 0.741, 22.017], [9.659, 5.999, 23.787], [6.23, 0.634, 18.231], [8.289, 2.505, 22.31], [3.044, 9.492, 22.315], [3.358, 4.153, 18.203], [7.295, 9.368, 18.411], [0.839, 3.949, 18.0], [9.702, 4.253, 21.824], [1.931, 7.74, 22.024], [7.175, 4.258, 22.03], [1.927, 4.24, 22.019], [2.34, 4.188, 14.524], [9.661, 2.501, 23.781], [5.706, 7.748, 23.423], [3.043, 2.493, 22.31], [7.78, 9.183, 14.551], [2.664, 0.912, 14.458], [9.454, 0.088, 14.594], [0.749, 4.011, 15.825], [8.54, 9.561, 20.102], [3.304, 5.931, 20.159], [5.818, 2.431, 19.965], [3.428, 0.883, 18.214], [10.038, 1.709, 13.466], [7.802, 4.097, 15.514], [3.896, 8.306, 13.898], [1.045, 7.811, 15.314], [5.404, 5.082, 13.875], [0.274, 5.432, 13.763], [8.15, 9.587, 16.543], [0.535, 9.38, 19.69], [2.156, 9.612, 18.252], [2.656, 9.403, 15.166], [1.25, 6.105, 16.514], [6.163, 4.198, 18.264], [9.487, 7.596, 14.579]]}, "structure_after_r2SCAN": {"cell_angstrom": [10.5, 10.5, 29.0], "elements": "Si O O O O Si O Si O O O O O O O O Si O O O O Si Si O Si Si Si Si O O O O O O O O O Si O O O Si Si O O O Si O Si Si Si Si O O Si O O O O O O O Si Si O O Si Si O Si O O Hf O O O Hf O O Hf O Hf Hf Hf O O O Hf Hf Hf O O O O O O O O O O O Hf O Hf Hf O O O Hf Hf O Hf O Hf O O O O O Hf Hf O O O O O Hf O O O O Hf Hf O Hf O O O O O O O Hf Hf Zr Lu O Lu O O O O Lu Zr Lu Lu O O O O Lu O O O O", "tags": "111110011001101000000000011101110111111111001001100110110110101100000001212111111121211212121212122122221121111111212222212221112212211122221222111111111111111111111", "positions_angstrom": [[1.482, 10.105, 11.701], [6.556, 4.241, 11.604], [1.16, 0.949, 12.606], [6.033, 7.443, 14.106], [4.241, 0.582, 10.216], [8.188, 0.898, 6.802], [1.486, 5.811, 5.154], [4.269, 2.222, 10.456], [8.054, 5.114, 13.794], [5.612, 6.841, 7.15], [10.018, 4.666, 8.413], [8.193, 3.361, 9.708], [6.559, 5.578, 16.04], [2.063, 1.444, 7.774], [8.981, 8.978, 10.119], [3.98, 1.221, 5.825], [5.26, 0.381, 6.396], [0.76, 6.857, 7.469], [5.217, 0.581, 7.996], [10.128, 4.132, 5.906], [8.543, 2.496, 7.129], [6.962, 6.324, 7.949], [1.515, 7.2, 6.063], [6.756, 0.891, 5.99], [4.861, 9.972, 9.104], [5.485, 6.087, 14.89], [9.515, 2.537, 10.279], [5.752, 1.387, 14.829], [9.312, 0.175, 5.828], [2.816, 2.924, 10.134], [9.27, 6.821, 11.862], [4.067, 6.556, 15.386], [3.102, 7.544, 6.276], [0.259, 9.036, 11.991], [5.488, 2.95, 9.629], [2.812, 9.583, 12.491], [6.258, 9.392, 9.732], [1.806, 5.196, 13.427], [1.513, -0.046, 10.086], [10.261, 1.666, 9.108], [6.534, 5.41, 9.243], [5.657, 3.586, 12.767], [1.259, 4.335, 5.867], [4.125, 8.691, 8.411], [1.647, 5.417, 9.725], [7.865, 5.227, 7.083], [2.407, 1.551, 6.143], [8.057, 9.047, 12.483], [9.206, 6.127, 13.348], [0.943, 5.465, 8.29], [9.067, 4.085, 7.162], [7.75, 9.158, 9.1], [6.625, 2.035, 16.088], [0.387, 9.993, 7.693], [9.268, 8.467, 11.618], [4.548, 2.634, 12.042], [1.448, 0.438, 5.447], [8.957, 1.669, 11.487], [6.497, 2.525, 13.748], [7.754, 7.709, 8.382], [0.248, 3.478, 10.869], [8.077, 10.421, 8.148], [6.715, 3.978, 10.005], [1.751, 4.061, 10.643], [0.643, 8.482, 5.51], [5.111, 9.277, 6.071], [0.287, 9.986, 6.07], [4.492, 8.036, 6.954], [2.027, 2.975, 5.41], [0.948, 0.635, 8.694], [1.867, 4.512, 7.37], [2.322, 4.671, 12.007], [7.878, 9.146, 22.113], [0.706, 1.436, 15.452], [3.997, 9.139, 23.6], [4.191, 1.611, 14.91], [9.653, 0.4, 19.57], [6.074, -0.122, 14.381], [8.478, 0.7, 17.947], [1.78, 5.507, 18.171], [8.208, 7.274, 18.096], [4.216, 7.41, 19.496], [0.043, 0.385, 23.21], [9.64, 0.048, 16.366], [6.762, 0.397, 21.83], [0.142, 5.753, 19.335], [0.106, 8.885, 16.628], [5.294, 0.392, 23.224], [6.797, 5.68, 18.229], [2.635, 5.63, 22.119], [2.932, 9.174, 19.941], [1.188, 9.132, 23.638], [5.656, 7.424, 17.914], [3.997, 5.634, 23.601], [2.729, 7.295, 18.041], [1.189, 5.63, 23.638], [0.198, 2.182, 19.88], [6.442, 5.646, 23.652], [1.192, 2.131, 23.637], [8.132, 2.269, 19.892], [4.047, 3.89, 21.636], [0.045, 7.383, 23.215], [4.043, 0.387, 21.638], [0.044, 3.882, 23.214], [1.742, 2.116, 18.486], [9.204, 3.022, 14.904], [4.0, 2.142, 23.593], [8.129, 5.475, 19.922], [6.806, 2.092, 18.262], [9.485, 7.412, 19.578], [0.486, 0.577, 17.97], [4.378, 0.306, 19.537], [5.406, 5.69, 19.726], [9.468, 3.868, 19.376], [9.29, 0.397, 21.626], [2.935, 2.163, 20.056], [9.294, 7.391, 21.631], [4.047, 7.382, 21.641], [9.247, 9.146, 23.584], [5.294, 3.892, 23.226], [7.88, 5.646, 22.119], [8.222, 3.941, 17.586], [6.765, 7.394, 21.834], [6.443, 2.143, 23.646], [6.44, 9.143, 23.643], [2.17, 6.772, 13.58], [4.346, 3.89, 19.545], [5.439, 9.056, 19.784], [1.516, 0.382, 21.822], [9.248, 5.64, 23.592], [5.868, 0.292, 18.041], [7.878, 2.146, 22.115], [2.633, 9.133, 22.121], [2.954, 3.818, 18.014], [6.906, 9.007, 18.224], [0.451, 3.642, 17.851], [9.292, 3.894, 21.63], [1.52, 7.381, 21.829], [6.765, 3.899, 21.835], [1.516, 3.882, 21.824], [2.166, 4.053, 14.482], [9.25, 2.142, 23.586], [5.296, 7.39, 23.228], [2.633, 2.134, 22.116], [7.528, 8.938, 14.384], [2.412, 0.648, 14.42], [9.065, -0.039, 14.455], [0.515, 3.766, 15.684], [8.152, 9.218, 19.912], [2.901, 5.578, 19.982], [5.422, 2.094, 19.77], [3.071, 0.578, 17.991], [9.76, 1.56, 13.363], [7.504, 3.838, 15.334], [3.748, 8.16, 13.958], [0.769, 7.531, 15.171], [5.33, 4.748, 13.875], [0.125, 5.286, 13.621], [7.83, 9.29, 16.378], [0.156, 9.014, 19.433], [1.838, 9.286, 17.96], [2.449, 9.167, 15.283], [0.881, 5.848, 16.396], [5.755, 3.863, 18.054], [9.238, 7.396, 14.397]]}, "run_times": ["melt and quench of 2 cells with the learned potential PET-MAD, 64 runs (165 atoms): 2,137 to 4,841 s each on 4 vCPUs (AMD EPYC, Intel Xeon).", "r²SCAN relaxation, 127 runs (165 atoms): 140 to 736 s each on 16 vCPUs (AMD EPYC, Intel Xeon).", "HSE06 single point, 4 runs (165 atoms): 404 to 910 s each on 16 vCPUs (AMD EPYC, Intel Xeon)."]}